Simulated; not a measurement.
{"step": "SiH2OH* → SiHOH* + H*", "face": "Mo₅Si₃(110)", "about": "Part of a network of reactions for the thermal atomic layer deposition of Mo5Si3 on itself. The slab was cut from the crystal at rev-vdW-DF2's lattice (a = 9.661, c = 4.905 Å), and is 6.8 Å thick, with its lowest 39% of atoms held and Si outermost. In rev-vdW-DF2 it had the lowest surface energy of 18 endings of 3 low-index faces that aren't polar, each in its smallest cell, at chemical potentials midway between those of the film's equilibria with its two neighbouring solids. In rev-vdW-DF2's tests of this slab with Cl, CO and an adatom, a finer k-mesh than the energies' moved an energy of adsorption by up to 0.01 eV (0.7%), a wider cell (where the site was the same) by 0.010 eV (0.5%), and more held layers by 0.11 eV (5.8%), where the percentages are of those energies' mean size.", "method": "Plane-wave PAW DFT in our DFT code. rev-vdW-DF2 made the structures and vibrations, from starts that learned potentials proposed, and r²SCAN+rVV10, optB88-vdW and RPBE are single points on those structures. optB88-vdW is close kin to rev-vdW-DF2, so their agreement shows little, and RPBE has no dispersion, so it binds large fragments too weakly. A star marks what is adsorbed. Each fragment is alone in its cell on a clean face, where a film that grows is crowded and rough. Energies are electronic, with no zero-point energy unless they say so. The slab is Mo30Si24, with its lowest 21 atoms held, in a cell of 1.01 nm² by 22.5 Å, with a dipole correction. Its k-mesh is 2×2 shifted for structures and 3×3 for energies, which are extrapolated from a Gaussian smearing of 0.2 eV. Each energy had a search for lower electronic states. rev-vdW-DF2's also tested for a magnet, and the other methods have spin only where it found one. Wavenumbers are with the slab held still, so by the reduced mass the stretch of a bond to one of its atoms is too low, by up to about half where that atom is much the lighter. Reactants and products are each at their lowest found, and apart, from runs that aren't among those timed here. Atoms count as bonded within 1.22 times the sum of their covalent radii plus 0.1 Å, and hollows of different stacking aren't told apart.", "search": "The learned potential PET-MAD began 18 scans and 40 guesses with the bonds half made, and refined the lowest, which it also tried at 24 other places. Another learned potential climbed from 32 copies of the lowest tops. DFT tried 1 of the lowest paths, and a lower one may exist. Moves between sites and conformers are taken to be faster than the step. One calculator jumped between all these structures, which is the likely cause of any warning on its trajectory's energy.", "known_errors": ["Against 15 barriers of small molecules on Ru, Rh, Ir and NiAl, derived from measurements (three are those of functionals that match molecular beams, one of them RPBE), the mean absolute error was 0.41 eV (46% of the mean size) in rev-vdW-DF2, 0.50 (55%) in r²SCAN+rVV10, 0.35 (39%) in optB88-vdW and 0.16 (18%) in RPBE. On average rev-vdW-DF2 put the 7 from the gas 0.56 eV (77%) too low, the 5 splittings on the surface 0.29 eV (31%) too low and the 3 recombinations 0.28 eV (22%) too high. In rev-vdW-DF2, 29 differences between them of over 0.2 eV (0.87 on average) were 58% off, and 86% had the right sign. So rev-vdW-DF2 missed our pass mark (0.2 eV and 25%, with differences under 50% off and 85% right in sign). RPBE met it. Trends between faces are barely tested. No measured case had a halogen, a precursor or a large ligand, or was on Mo or a silicide.", "A random 162 steps were searched again on PET-MAD alone, about three times as hard and from another seed. In rev-vdW-DF2 its top was over 0.1 eV lower (about 14% of a typical barrier) in 24, and that much higher in 11. Only 10 of the lower ones were converged saddles that lead to the products, and those were at most 0.5 eV lower.", "As a test of the program alone, VASP made r²SCAN+rVV10 single points on the same structures for 1099 steps of smaller fragments without spin. Its barriers differed from our DFT code's by a mean 0.004 eV (0.6% of their mean size), and by at most 0.03."], "outcome": "The top is a saddle that was converged on DFT's forces, with a negative curvature along its mode. DFT relaxations from its two sides gave the structures before and after it. Those could stop at 0.05 eV/Å, so either may be a shelf and no true minimum.", "top_above_the_reactants_eV": {"rev-vdW-DF2": 0.6, "r²SCAN+rVV10": 0.58, "optB88-vdW": 0.63, "RPBE": 0.55, "range": "0.08 eV, 14% of their mean size (0.05 eV without RPBE)"}, "reaction_energy_eV": {"rev-vdW-DF2": -0.01, "r²SCAN+rVV10": 0.0, "optB88-vdW": -0.01, "RPBE": 0.0, "range": "0.01 eV, of values near zero (0.01 eV without RPBE)", "signs": "too near zero to tell"}, "rates": {"about": "By transition-state theory, at kT/h over the highest in free energy of the top and the two sides, with no tunnelling, diffusion or count of equivalent paths. Where two fragments meet, a constant is per site, and is to be multiplied by both coverages. The adsorbate's atoms vibrate harmonically on a rigid slab, with imaginary modes and those under 50 cm⁻¹ raised to that, which understates the entropy of what is loosely bound.", "°C": [200, 300, 400], "forward": {"rev-vdW-DF2_zero_point_change_to_the_top_eV": -0.07, "rev-vdW-DF2_prefactor_over_the_top_at_300_°C_per_s": "4.7e+12", "log10_rate_constant_per_s": {"rev-vdW-DF2": [7.0, 8.0, 8.8], "r²SCAN+rVV10": [7.2, 8.2, 8.9], "optB88-vdW": [6.6, 7.7, 8.5], "RPBE": [7.4, 8.4, 9.1], "range": [0.8, 0.7, 0.6], "range_without_RPBE": [0.6, 0.5, 0.4]}}, "backward": {"rev-vdW-DF2_zero_point_change_to_the_top_eV": -0.03, "rev-vdW-DF2_prefactor_over_the_top_at_300_°C_per_s": "2.8e+12", "log10_rate_constant_per_s": {"rev-vdW-DF2": [6.2, 7.3, 8.1], "r²SCAN+rVV10": [6.5, 7.6, 8.3], "optB88-vdW": [5.9, 7.1, 7.9], "RPBE": [6.7, 7.8, 8.5], "range": [0.8, 0.7, 0.6], "range_without_RPBE": [0.6, 0.5, 0.4]}}}, "in_rev-vdW-DF2": {"apart": {"SiH2OH*": "Si to 2 Mo; H to 1 Mo", "H*": "H to 2 Mo", "SiHOH*": "Si to 2 Mo"}, "along_the_path": {"before": {"eV_against_the_top_on_the_structures_mesh": -0.01, "parting_Si3–H5_Å": 1.7, "bonded": "Si to 1 Mo and 1 Si; H to 1 Mo"}, "top": {"eV_against_the_top_on_the_structures_mesh": 0.0, "parting_Si3–H5_Å": 1.86, "bonded": "Si to 1 Mo and 1 Si; H to 1 Mo"}, "after": {"eV_against_the_top_on_the_structures_mesh": -0.03, "parting_Si3–H5_Å": 2.26, "bonded": "Si to 1 Mo and 1 Si; H to 2 Mo"}}, "at_the_top": {"bonds_to_the_slab_Å": {"Si3–Si(s)": [2.35], "Si3–Mo(s)": [2.57], "H5–Mo(s)": [1.8]}, "own_bonds_Å": {"O1–H2": 0.98, "O1–Si3": 1.65, "Si3–H4": 1.48, "Si3–H5": 1.86}, "bader_charge_e": -0.08, "bader_charges_e": {"O1": -1.38, "H2": 0.56, "Si3": 1.77, "H4": -0.63, "H5": -0.4}, "work_function_eV": {"clean": 4.92, "with_it": 5.01}, "d_band_centre_of_the_bonded_atoms_when_clean_eV": -0.32, "largest_move_of_a_slab_atom_Å": 0.2, "wavenumbers_cm-1": "180i 72 136 203 267 326 352 579 639 767 823 888 1595 2191 3597", "structure_Å": "O1 0.00 0.00 2.27; H2 -0.72 0.34 1.71; Si3 1.46 -0.29 1.55; H4 2.31 -0.75 2.68; H5 1.04 -1.85 0.65; Mo(s) 1.70 -1.13 -0.86; Si(s) 2.30 1.39 0.13"}}, "run_times": ["a search for a fragment's poses with the learned potential PET-MAD (59 atoms): 181 s on 16 vCPUs (AMD EPYC).", "a search for a step's saddles with the learned potential PET-MAD (59 atoms): 643 s on 16 vCPUs (AMD EPYC).", "rev-vdW-DF2 search for a saddle and its ends in our DFT code, with the learned potential PET-MAD choosing the steps (59 atoms): 730 s on 16 vCPUs (Intel Xeon).", "rev-vdW-DF2 relaxation of a slab in our DFT code (54 atoms): 20 s on 16 vCPUs (AMD EPYC).", "rev-vdW-DF2 single point on a slab in our DFT code, with a search for lower electronic states, 3 runs (54 to 59 atoms): 14 to 186 s each on 16 vCPUs (AMD EPYC, Intel Xeon).", "r²SCAN+rVV10 single point on a slab in our DFT code, with a search for lower electronic states, 2 runs (54 to 59 atoms): 73 to 105 s each on 16 vCPUs (AMD EPYC, Intel Xeon).", "optB88-vdW single point on a slab in our DFT code, with a search for lower electronic states, 2 runs (54 to 59 atoms): 19 to 85 s each on 16 vCPUs (AMD EPYC, Intel Xeon).", "RPBE single point on a slab in our DFT code, with a search for lower electronic states, 2 runs (54 to 59 atoms): 16 to 38 s each on 16 vCPUs (AMD EPYC).", "searches for saddles and their ends with a learned potential, and not DFT (59 atoms): 25 s on one shared H100.", "rev-vdW-DF2 force constants of an adsorbate by finite differences in our DFT code (59 atoms): 279 s on 16 vCPUs (AMD EPYC)."]}